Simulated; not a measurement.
{"formula": "BaY2O4", "space_group": "Pnma", "property": "barrier to an ion's migration", "of": {"ion": "O", "charge": -2, "mechanism": "vacancy", "path": "the easiest"}, "method": {"name": "HSE06 in a supercell, on paths from nudged elastic bands in the learned potential PET-MAD", "program": "The DFT code, with UPET 0.3.1 and ASE 3.30 for the paths", "known_error": "In our tests on 21 barriers of charged defects in insulators, nearly all of them vacancies, HSE06 missed the measured one by 0.16 eV on average and was too low in 17, where r²SCAN missed by 0.13 eV."}, "notes": ["The barrier is the least energy, above the lowest form of one isolated vacancy, at which the hops that were found join into an endless path. The energy to make the vacancy, its binding to other defects, and zero-point motion are left out.", "The supercell has 84 atoms and repeats every 10.4 Å, with the crystal's lattice held. The vacancy is made by removing O²⁻, against a uniform background charge, so no polaron goes with it. The lattice is r²SCAN's, and HSE06's own could give another barrier. The potential has no notion of charge, so its own energies may be those of another charge.", "The potential's own figures come from structures that the learned potential PET-MAD relaxed and DFT didn't. The potential was trained on r²SCAN, and has no notion of charge.", "HSE06 samples the supercell's whole zone with one special k-point.", "An element's sites are numbered in the order in which the structure lists them.", "The search follows a limited number of forms and hops, and can miss a lower path.", "Fixed settings of the search for hops, unless a run says otherwise: BFGS relaxes the defect's forms to 0.015 eV/Å or for 150 steps, whichever comes first. Each hop is first relaxed halfway along, in up to 5 of the roomiest ways past the atoms in between. Only hops that may bear on a barrier, and a few more, get a band, by one of those ways. Another way gets one only if its middle lies below that band's top, so a lower way can be missed. A band starts with 5 to 9 images between its ends, and has springs of 1 eV/Å² and the improved tangent. FIRE moves it to 0.3 eV/Å or for 25 steps, and then, with its top image climbing and looser limits for the others, to 0.04 eV/Å or for 80 steps. A band that passes a resting place is split there. A top image that hasn't settled is then moved on its own, by BFGS. A hop is given up if its ends relax to other places, if over 0.12 eV/Å is left on its top image, or if an atom jumps over 2.2 Å between images. In a larger cell BFGS relaxes each form and saddle to 0.01 eV/Å or for 110 steps, with a saddle kept from moving along its unstable mode, or along its band if none is found. It counts as lost there if its fastest atom's distance to one of its 4 nearest neighbours changes by over 0.3 Å. Any band still running 120 minutes into the search is stopped, and so is any relaxation at 180 minutes.", "Fixed settings of the denser bands in PET-MAD: up to 12 hops that still have no saddle, and may decide the easiest path or the barrier that was asked for, get such bands from two starts, and keep the lower. Those have 7 to 35 images between their ends, whatever number the run has set, and springs of 5 eV/Å². FIRE moves them whole for up to 250 steps, and only then do their top images climb, by BFGS. They are given up 220 minutes into the search, and in this potential the search's other two limits on time are 180 minutes longer than usual.", "Fixed settings of DFT's correction of a hop: it takes up to 10 quasi-Newton steps, which start from the potential's force constants and move no atom over 0.2 Å. They end once the next is predicted to change the energy by under 0.02 eV, or 0.06 after the last that is allowed, and that change is added. A saddle whose first forces reach 0.15 eV/Å (rms) is also tested by a step off it, if any step is left. HSE06 takes its own such steps after the semilocal functional's, from that one's geometry and force constants wherever it has settled the cell.", "The remaining notes are on the crystal's structure and ground state.", "The gap in r²SCAN is typically 20 to 30% too narrow, by our tests."], "caution": "The crystal's structure or ground state is in some doubt; see the notes after the results.", "values": {"barrier_eV": 0.52, "path_crosses_the_crystal": "along b", "hops_calculated_in_DFT": [{"between": "O1 and O1", "length_Å": 2.9, "saddle_above_the_lowest_form_eV": 0.52}, {"between": "O1 and O4", "length_Å": 3.11, "saddle_above_the_lowest_form_eV": 0.77}], "energy_above_the_lowest_form_eV": {"O1": 0.0, "O3": 0.11, "O4": 0.19, "O2": 0.88}, "neighbours_of_the_moving_ion": {"at_the_limiting_saddle": "2 Y at 2.10 Å and 4 O at 2.85 to 3.13 Å", "nearest_other_atom_there": "Y at 3.04 Å", "nearest_Y_there_had_they_not_moved": "1.77 Å", "nearest_Y_when_it_is_on_its_lattice_site": "3 at 2.25 to 2.33 Å"}, "by_the_learned_potential_alone": {"barrier_without_size_correction_eV": 0.66, "energies_along_the_limiting_hop_without_size_correction_eV": [0.0, 0.16, 0.47, 0.66, 0.49, 0.18, 0.01], "limiting_hop_bows_by_Å": 0.0}}, "structure": {"cell": {"a": 10.412, "b": 3.455, "c": 12.127}, "sites": [["Ba", "4c", 0.2468, 0.25, 0.1491], ["Y", "4c", 0.0735, 0.25, 0.3889], ["Y", "4c", 0.078, 0.25, 0.8911], ["O", "4c", 0.0709, 0.25, 0.5742], ["O", "4c", 0.2906, 0.25, 0.8405], ["O", "4c", 0.384, 0.25, 0.5183], ["O", "4c", 0.4813, 0.25, 0.283]], "relaxed_in": "r²SCAN", "starting_structure": "a calculated one from the Materials Project"}, "ground_state": {"method": "r²SCAN", "program": "dft", "energy_above_hull_meV_per_atom": 0, "magnetic_order": "none"}, "notes_on_the_results": {"notes": ["As the potential relaxes it in this supercell, without DFT, the vacancy is lowest at O1. It is 0.10 eV higher at O3, 0.24 eV higher at O4 and 0.35 eV higher at O2.", "The barrier isn't corrected for the strain between the defect and its periodic copies, which is often worth 0.1 eV. The potential's correction, from a cell of 168 atoms (14.7 Å), wasn't applied, since the potential misses HSE06's energy for a form or saddle here by over 0.2 eV. The potential's own barrier is about the same in both cells, at 0.66 and 0.64 eV.", "For comparison, r²SCAN by the DFT code puts the limiting saddle 0.53 eV above the same form of the vacancy, in the same supercell, where HSE06 has 0.52. r²SCAN's forces were already small for the saddle, which it left as the potential had relaxed it.", "On the vacancy as r²SCAN had relaxed it, HSE06 found forces of 0.06 eV/Å (rms), for which the change from relaxing, under 0.02 eV, was only estimated. On the saddle as the potential had relaxed it, HSE06 found forces of 0.09 eV/Å (rms), and took 1 step, which moved atoms by up to 0.04 Å.", "Of 21 candidate hops, the potential has a finished band for 9. With no correction for the cell's size, it has the limiting hop's top at 0.66 eV. The lowest hops that this calculation left to the potential are one from O3 to O3, of 3.00 Å, with its top at 1.10 eV; one from O3 to O2, of 3.31 Å, at 1.14 eV; one from O1 to O3, of 3.33 Å in the ac plane, at 1.15 eV. Those with no finished band include one from O4 to O2, of 3.39 Å, whose roughly relaxed middle lies at 1.98 eV.", "HSE06's barrier was sought only for the easiest path. In the semilocal functional, the easiest path takes 0.53 eV, and joining hops into one network in all three directions takes 1.46 eV, by a calculation that rests partly on structures which only the potential relaxed.", "In the supercell the potential has 0.66 eV for the saddle that limits its own easiest path, and on the same structures, with no atom moved, a second potential, PET-OMat, has 0.84 eV.", "The remaining notes are on the crystal's structure and ground state.", "Learned potentials relaxed some other structures of this formula and put them higher, and DFT didn't calculate them, so one may still be lower."]}, "run_times": {"this_property": ["HSE06 single point, 10 runs: from 12 s (28 atoms, 10 k-points) to 63 s (83 atoms, 1 k-point, charged cell) on 16 vCPUs (AMD EPYC), summing to 8.3 min.", "r²SCAN single point (28 atoms, 10 k-points): 11 s on 4 vCPUs (AMD EPYC).", "The learned potential PET-MAD, relaxations and nudged elastic bands for a vacancy's hops, then single points of the smaller cell in PET-OMat (83 atoms, at least 9 paths, minima and saddles relaxed again with 167 atoms): 20 min on 16 vCPUs (Intel Xeon).", "The learned potential PET-MAD, finite-difference Hessian to precondition DFT's steps, 6 runs (83 atoms): 55 to 81 s each on 4 vCPUs, summing to 6.9 min.", "r²SCAN single point, 15 runs (83 atoms, 1 k-point, charged cell): 27 to 44 s each on 4 vCPUs (AMD EPYC), summing to 9.1 min.", "Together these used 8.7 vCPU-hours."]}}